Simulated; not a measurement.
{"formula": "Sc6WO12", "space_group": "R-3", "property": "point defect", "of": {"defect": "interstitial W"}, "method": {"name": "HSE06 supercell at one k-point, with the atoms held where r²SCAN left them after a search in PBEsol, and corrected for its size", "program": "VASP 6.6.1, with our DFT code for the band gap and the permittivities, and pydefect 0.10.1 for the correction", "known_error": "This sort of defect wasn't checked systematically, but donors' levels deeper than 0.1 eV were 0.3 eV from measured ones on average, and anion vacancies' 0.5 eV."}, "notes": ["Charges from +6 to 0 were calculated, in a supercell of 114 atoms whose images lie 11.1 Å apart. There, at one mean-value k-point, away from Γ, VASP relaxed 18 defect structures with PBEsol, and then, with r²SCAN, the best at each charge that the defect held. A relaxation stops, often at its first step in the second functional, once it is predicted to gain under 4 meV more in the first or 8 meV in the second, and that gain is counted. One that runs out of steps may have up to 50 meV left. The size correction (after Kumagai and Oba) uses a static permittivity of 23 to 34 by axis.", "Each charge's spin was chosen in PBEsol, at a k-point that splits degenerate levels, so a higher one may be the true one. Only its likeliest places were calculated, so a lower one may have been missed. Only the nearest neighbours are listed, so longer bonds may be left out.", "The remaining notes are on the crystal's structure and ground state.", "In a wide-gap oxide of Ti, V, Nb, Ta, Mo or W, the gap in r²SCAN is typically 0 to 15% below the measured edge of absorption, by our tests."], "caution": "Some of these results are doubtful; see the notes after them.", "values": {"host_band_gap_eV": 4.66, "stable_charges": [6, 5, 4, 3, 2, 1, 0], "further_charges_may_be_stable": true, "transition_levels": [{"charges": "+6/+5", "above_valence_band_eV": 2.3, "below_conduction_band_eV": 2.36}, {"charges": "+5/+4", "above_valence_band_eV": 2.49, "below_conduction_band_eV": 2.17}, {"charges": "+4/+3", "above_valence_band_eV": 2.93, "below_conduction_band_eV": 1.73}, {"charges": "+3/+2", "above_valence_band_eV": 3.21, "below_conduction_band_eV": 1.44}, {"charges": "+2/+1", "above_valence_band_eV": 3.94, "below_conduction_band_eV": 0.72}, {"charges": "+1/0", "above_valence_band_eV": 3.96, "below_conduction_band_eV": 0.7}]}, "structure": {"cell": {"a": 9.242, "c": 8.728}, "sites": [["Sc", "18f", 0.0331, 0.2498, 0.639], ["W", "3a", 0, 0, 0], ["O", "18f", 0.0243, 0.1848, 0.8796], ["O", "18f", 0.0242, 0.2169, 0.3945]], "relaxed_in": "r²SCAN", "starting_structure": "a calculated one from the Materials Cloud three-dimensional crystals database, as copied in the data set Massive Atomic Diversity"}, "ground_state": {"method": "r²SCAN", "program": "our DFT code", "energy_above_hull_meV_per_atom": 0, "magnetic_order": "none"}, "notes_on_the_results": {"notes": ["VASP then ran HSE06 on seven of the defect's structures and on the perfect cell, with the atoms held. Those are the states that were stable in r²SCAN or might become so, and the hybrid hasn't tested any other charge. The valence-band top is the perfect cell's highest level, moved by r²SCAN's step from its k-point to the true top, and the gap of 4.7 eV is HSE06's by our DFT code. These values leave out spin–orbit coupling, which narrows the ground state's gap by 0.07 eV.", "As the Fermi level rises through the gap, the defect's charge goes from +6 to +5, then +4, then +3, then +2, then +1, then 0. (+6/+5) lies 2.30 eV above the valence-band top and 2.36 eV below the conduction-band bottom. (+5/+4) lies 2.49 eV above the valence-band top and 2.17 eV below the conduction-band bottom. (+4/+3) lies 2.93 eV above the valence-band top and 1.73 eV below the conduction-band bottom. (+3/+2) lies 3.21 eV above the valence-band top and 1.44 eV below the conduction-band bottom. (+2/+1) lies 3.94 eV above the valence-band top and 0.72 eV below the conduction-band bottom. (+1/0) lies 3.96 eV above the valence-band top and 0.70 eV below the conduction-band bottom. No negative state was found to be stable in the gap.", "Counting from the valence-band top, the study from r²SCAN's energies, in the same gap, has (+6/+4) at 2.41 eV; (+4/+3) at 3.00 eV; (+3/+2) at 3.21 eV; (+2/0) at 3.82 eV.", "At a charge of +4, it has 6 O at 1.94 to 2.00 Å. At a charge of +3, with one unpaired electron and 76% of the atoms' spin on one W, it has 6 O at 1.97 to 2.06 Å. At a charge of +5, with one unpaired electron and 76% of the atoms' spin on one W, it has 6 O at 1.90 to 1.98 Å. At a charge of +2, with two unpaired electrons and 77% of the atoms' spin on one W, it has 6 O at 2.08 Å and 1 W at 2.39 Å. At a charge of +6, it has 6 O at 1.91 Å.", "At a charge of 0, HSE06 leaves a force of 0.9 eV/Å, net of any in the perfect cell, on an atom, so that state might gain up to some tenths of an eV by relaxing.", "Where W has a partly filled d or f shell, its levels are less sure, since its structures and spins are r²SCAN's, and a hybrid too can misplace such a shell. No run was made at a negative charge, since the search stops where PBEsol shows no level of the defect's own for more electrons, so such a state isn't ruled out. At a charge of +6 the correction for the cell's size is 3.0 eV. It takes the charge as a point, and hasn't been tested here at so high a charge, so what rests on that state is less sure than usual.", "The charges +5 and +1 are stable by 0.10 eV at most, which is within this method's error, so they may not all be stable. In such a compound of W, HSE06's gap may be too wide as well as too narrow, and the levels' depths err with it."]}, "run_times": {"this_property": ["Our DFT code, HSE06 single point with band energies (19 atoms, 3×3×3 k-mesh, bands at 6 k-points): 71 s on 16 vCPUs (AMD EPYC).", "Our DFT code, r²SCAN single point with band energies (19 atoms, 100 k-points, bands at 4 k-points): 12 s on 4 vCPUs (AMD EPYC).", "Our DFT code, r²SCAN DFPT Γ-point phonons, permittivity and Born charges with their ground state (19 atoms, 54 k-points, further k-points of its own for the field's response): 31 s on 16 vCPUs (AMD EPYC).", "pydefect, finite-size charge corrections, 28 runs: 2 to 5 s each on 4 vCPUs, summing to 76 s.", "Its runs, timed or not, include those on the perfect crystal, and the semilocal search for the defect's structures."]}}